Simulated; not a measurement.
{"material": "amorphous C₇₁Si₂₉ at 2.052 g/cm³", "nominal_atomic_percent": {"C": 71.0, "Si": 29.0}, "how_its_cells_were_made": "Learned potentials (NEPs) cooled 6 melts of about 100 atoms (starting temperature 3300 to 4000 K) at 33 to 140 K/ps, at the stated density. Of several coolings of each, the amorphous one of lowest energy was annealed by the learned potential PET-MAD. The amorphous ones were 5 from NEP89. VASP, in r²SCAN+rVV10 without spin, then relaxed each glass's atoms at 0 K. Springs hindered gas molecules from forming while it was hot. The density is an input. So fast a quench leaves far more dangling bonds than a real film has, and the composition may really crystallise or unmix.", "remarks": ["Some of these results are doubtful; see the notes after them."], "cell": "Number 3 of 5. One cell's values scatter about the glass's.", "atoms_in_the_cell": {"C": 71, "Si": 29}, "structure": {"method": "A learned potential's quench, last relaxed in r²SCAN+rVV10 by our DFT code.", "cubic_cell_side_angstrom": 11.05, "positions_angstrom": {"C": [[3.29, 6.77, 6.6], [4.45, 2.14, 5.23], [7.38, 1.26, 9.24], [3.12, 6.45, 8.04], [7.13, 4.66, 3.7], [10.5, 5.84, 5.15], [4.34, 2.02, 3.83], [7.1, 4.83, 0.66], [4.86, 2.17, 1.51], [7.09, 4.17, 5.03], [3.19, 2.21, 6.12], [8.82, 1.14, 0.39], [5.7, 2.27, 6.0], [7.64, 5.65, 8.5], [3.4, 2.03, 1.63], [0.7, 1.85, 10.65], [2.64, 4.56, 5.32], [5.39, 1.76, 2.86], [6.03, 8.29, 4.33], [9.38, 2.16, 4.6], [3.24, 9.56, 5.0], [7.8, 3.33, 8.03], [8.47, 1.7, 10.13], [10.86, 7.74, 6.84], [10.85, 6.42, 10.89], [7.13, 5.06, 6.14], [6.95, 7.4, 6.97], [2.15, 4.03, 4.11], [1.17, 4.16, 1.96], [2.98, 0.89, 9.36], [6.61, 6.89, 4.52], [0.64, 2.85, 2.54], [10.43, 4.87, 4.34], [3.05, 5.99, 5.41], [6.89, 6.05, 3.43], [3.19, 3.93, 7.8], [7.48, 4.66, 7.49], [9.53, 6.51, 10.47], [6.95, 2.26, 8.16], [2.82, 6.04, 2.88], [7.45, 7.04, 8.27], [5.67, 2.11, 7.4], [6.98, 2.74, 5.31], [2.6, 10.66, 4.91], [11.04, 3.13, 10.48], [0.82, 9.85, 0.94], [6.89, 6.44, 5.89], [3.26, 6.59, 4.11], [2.74, 7.67, 10.45], [2.03, 4.81, 2.89], [7.47, 7.95, 0.69], [3.14, 7.67, 8.97], [3.0, 6.53, 0.29], [3.12, 2.16, 3.0], [7.68, 0.47, 4.99], [3.14, 5.14, 8.58], [1.82, 2.55, 3.64], [3.17, 6.87, 1.69], [2.07, 10.45, 0.74], [10.68, 6.8, 5.98], [6.54, 1.01, 2.84], [7.09, 0.09, 3.82], [0.0, 8.64, 7.7], [9.06, 9.64, 9.78], [8.0, 1.9, 5.02], [7.65, 9.19, 1.43], [10.69, 10.54, 1.25], [3.75, 8.16, 1.95], [5.74, 1.89, 0.34], [3.55, 8.88, 8.4], [2.93, 3.68, 6.44]], "Si": [[8.33, 5.06, 10.18], [5.85, 0.61, 10.07], [10.56, 1.21, 5.6], [0.83, 8.08, 10.85], [6.22, 8.94, 6.18], [0.72, 4.68, 0.2], [3.41, 9.21, 0.46], [8.16, 10.24, 6.26], [3.16, 4.88, 10.49], [3.76, 2.1, 7.98], [4.0, 10.32, 9.52], [8.59, 10.95, 8.46], [1.81, 1.3, 5.13], [10.94, 9.5, 9.25], [3.88, 8.58, 6.61], [7.9, 3.83, 2.17], [8.98, 10.28, 0.54], [4.12, 8.23, 3.76], [5.4, 3.8, 0.38], [6.92, 6.46, 1.55], [9.39, 3.15, 9.37], [8.29, 7.91, 9.92], [2.37, 1.23, 0.22], [7.05, 9.41, 3.15], [10.03, 3.43, 3.4], [10.71, 1.39, 1.14], [0.99, 0.61, 9.18], [7.35, 1.74, 1.35], [10.33, 1.42, 7.84]]}}, "density": {"method": "It's an input.", "g_per_cm3": 2.05}, "pressure": {"method": "The static pressure at that density, in r²SCAN+rVV10 by our DFT code.", "known_error": "It was within 1.5 GPa of VASP's in 19 films. It depends on the quench, and isn't a prediction of a deposited film's stress.", "gpa": -7.4}, "thermal_conductivity": {"method": "Calculated by the harmonic theory of Allen and Feldman, in r²SCAN+rVV10 without spin, by our plane-wave PAW DFT code. That relaxed the cell's atoms again at its volume, to 0.003 eV/Å, and found its force constants by perturbation theory, at 500 eV and the k-point (¼, ¼, ¼). They were interpolated to 4×4×4 wavevectors. The long-ranged forces of the Born charges are left out in this cell, where the filled and empty levels at that k-point, which may be a defect's, lie within 0.5 eV, and the levels there are smeared by 0.05 eV. A mode's diffusivity sums its couplings to the others by the heat flux, and we gave that sum's delta function a Gaussian's standard deviation of 1.8 meV, which is four spacings of the lower half of the modes. The modes have Bose–Einstein statistics, and the structure is frozen at every temperature. Anharmonicity, the long free paths of sound waves, any electrons' heat and a film's interfaces are left out.", "known_error": "It failed its check, and can read far too low. For 17 films of silicon nitride, silicon and carbon at room temperature, it gave a median 0.7 of the measured value, and 0.4 to 1.0 for eight in ten. It told them apart no better than one constant does. Hydrogenated silicon came out at a third of the measured value, and a bulk diamond-like carbon at under a tenth. Three carbon films read 0.8 to 1.5 at room temperature, and 0.4 to 0.9 at 100 K.", "cautions": ["Some of these results are doubtful; see the notes after them."], "at_300_k_w_per_m_k": 0.923, "along_x_y_and_z_at_300_k_w_per_m_k": [0.657, 0.981, 1.13], "by_temperature_w_per_m_k": {"100 K": 0.399, "150 K": 0.608, "200 K": 0.753, "250 K": 0.853, "300 K": 0.923, "400 K": 1.01, "500 K": 1.06, "600 K": 1.09}, "notes_on_the_results": {"cautions": ["In this cell, halving or doubling the Gaussian changes the value at 100 K by 12%."]}}, "notes_on_the_results": {"remarks": ["1 of the 6 melts ended with crystallites or stacked layers, and is left out.", "The cells that count have small voids, as 2% of their volume lies over 2.5 Å from any atom."]}, "run_times": ["r²SCAN+rVV10 relaxation, perturbation theory and Allen–Feldman sums in our DFT code (100 atoms): 541 s on 16 vCPUs (AMD EPYC)."]}